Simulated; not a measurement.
{"property": "capture of carriers at a defect's level", "host": "α-quartz SiO₂", "formula": "SiO2", "space_group": "P3_221", "defect": "a vacancy of Si next to an interstitial H", "symbol": "v_Si–H_i", "level": "(+1/0)", "series": ["Capture at the levels of v_Si–H_i in α-quartz SiO₂", "Capture at the (+1/0) level of v_Si in α-quartz SiO₂, alone and with a neighbouring defect", "Capture at the (+1/0) level of H_i in α-quartz SiO₂, alone and with a neighbouring defect"], "method": "Every value is calculated by DFT, and not measured, in our plane-wave PAW DFT code. Each is under its method's name: the screened hybrid HSE06; DD-r²SCAN, which is r²SCAN with a share of 1/ε∞ = 0.417 of unscreened exact exchange; the middle-range hybrid HISS; or plain r²SCAN, whose gap is too narrow. The cell has 144 sites, on r²SCAN's lattice, with one mean-value k-point and smooth cutoffs centred on 510 eV (HSE06 and HISS) and 540 eV (DD-r²SCAN and r²SCAN). Each charge's start came from a search of many sites, shapes and spins in r²SCAN and HSE06, on an earlier build. HSE06 relaxed those starts. To find two states that a downhill path joins, one charge's structure is then given the other charge and relaxed. Each method relaxed both states at those spins, and followed each along the line through the minima, with closed shells kept unpolarised. Lower electronic states were searched for at both minima's structures, and not at the other points. The points take a looser SCF tolerance than the default, which moved a test's energy by under 0.2 meV. Where the carrier leaves its orbital on the defect, the difference of the two curves is extended as a straight line. Levels have Kumagai and Oba's correction (Phys. Rev. B 89, 195205), and count from that method's own band edges. The ions beyond the cell are added, as a second vibration that a point charge displaces, to the relaxation energies, Huang–Rhys factors, light, barriers and cross-sections. Cross-sections follow Alkauskas, Yan and Van de Walle (Phys. Rev. B 90, 075202), on each method's anharmonic curves. All take HSE06's electron–phonon coupling with the bands within 26 meV of the edge, uncorrected for the cell's charge, and a point charge's Sommerfeld factor at HSE06's harmonic mean mass. That analysis is by our own code. There is no spin–orbit coupling, dispersion term, vibrational entropy or narrowing of the gap by vibrations.", "lab_check": {"result": "This kind missed most of the marks that were set before it was compared with measurements. Only its levels passed. The figures are HSE06's, mostly for Si, Ge and GaN, and no gate oxide or silicon nitride was checked.", "levels": "Passed in HSE06 and DD-r²SCAN, and missed in the other two. 55 of 57 were found, and missed by 0.13 eV on average (10% of the gap), and by up to 0.67. DD-r²SCAN's missed by 0.13, HISS's by 0.18 and r²SCAN's by 0.28. Differences within a host missed by 0.14 eV, which is 90% of their mean size, though those over 0.2 eV had the right sign in 93% of pairs. The only three in oxides (Ga₂O₃ and ZnO) were all about 0.4 eV too shallow (34 to 71% of their depth). HSE06's gaps of GaN and AlN are 8% too narrow, and the other hybrids' 5 to 16% too wide. Oxides' gaps may be further off.", "relaxation_energies": "Missed. 20 were too large by 0.17 eV on average (53% of the measured mean), as an offset and not a factor, and the other hybrids' were larger still. In GaN about 0.07 eV of that comes from how the measured ones are defined. Changes within a host were good to 28%, and those over 0.1 eV had the right sign in 96% of pairs. Ten phonon energies were 37% too low, largely as they leave out the ions beyond the cell.", "light": "Missed. All 16 energies were too low, by 0.45 eV on average (17%; DD-r²SCAN's missed by 12% and HISS's by 11%) and by up to 1.3 in ZnO, though changes over 0.2 eV within a host all had the right sign. Ten widths in GaN were within 11% on average, but their order was unreliable.", "cross_sections": "Missed badly. 30 of 44 got a value. The 16 that release under three times their relaxation energy were off by a median factor of 10, and by up to 10⁵. The other 14 were off by a median factor of about 6,000, and by up to 10¹⁰ or more, nearly all too low, as were all 7 at attractive centres.", "barriers": "Missed. The cross-sections' own had a value for only 11, which missed by 0.02 eV on average, or as much as their size. Of the 16 classical barriers on the curves, 8 were under 0.1 eV, and the rest were 0.12 to 2.3 eV. So a high barrier or a small cross-section here doesn't show that the real capture is slow."}, "known_error": "A random sample, of 69 levels of 25 defects, was repeated in HSE06 in a cell about twice as large, at one k-point. In gaps over 2 eV the levels moved by 0.3% of the gap on average, the relaxation energies by 1.5% of their mean and the barriers by 5% of theirs. In narrower gaps those were 1.3%, 7% and 27%, the last mostly in a few cases. Cross-sections typically moved under twofold, but at worst by over 10⁵ (in Ge). By the later, fuller set of those repeats, about one in nine distances between the minima, and one in seven Huang–Rhys factors, moved by 10% or more. Searching 26 crossings in all coordinates changed their barriers by about 20% of their mean, and lowered 5 by over 0.1 eV. In a small cell, VASP's HSE06 repeated 172 sums of the two relaxation energies to 0.3% of their mean in the wider gaps, and to 0.5% in the narrower. In one more it ended in another electronic state, and was 55% higher. A barrier that rests on an extended curve is rough. Searching 61 defects again, with three times the random moves, found a lower state at 7 of their 183 stable charges (4%).", "definitions": "Q is the mass-weighted distance along the straight line from the higher charge's minimum (x = 0) to the lower's (x = 1). A charge's relaxation energy is its energy at the other's structure above its own minimum. Its phonon energy is from the cell's curvature along Q about that minimum, and its Huang–Rhys factor counts the phonons in its relaxation. A barrier on the curves is the least classical energy at which the two states meet, with the carrier at its band's edge. Tunnelling or a crossing off the line can make a real activation energy far lower, and a repulsive centre's field adds to it. Marcus's is (released − λ)²/4λ, for the mean relaxation energy λ, where the two are within twofold. A capture is inverted if it releases more than the final charge's relaxation energy. Light's energies are vertical ones, between the level and that band's edge. They're given where they lie in the gap and both charges keep the carrier on the defect, and don't show that it glows. A width is at half height, for a Gaussian. It takes one vibration along the line for all those in the cell, and so is narrower than they would give wherever soft and stiff ones both take part. A cross-section is for direct capture by many phonons alone, into one final structure, and is the coefficient over √(3kT/m), with the density-of-states mass. It leaves out capture through excited or hydrogen-like states, other vibrations, Auger capture and light, so a real one can be far larger. The carrier is taken to be in its band, though many oxides trap holes by themselves. A host's atom between the sites, with an empty site beside it, has sometimes just swung aside by about 1 Å, with its bonds whole. A small v is a vacancy.", "notes_with_values_in_HSE06_unless_they_name_another_method": ["Some of these results are doubtful; see the notes after them."], "band_gap_eV": {"HSE06": 7.82, "DD-r²SCAN": 10.58, "HISS": 8.97, "r²SCAN": 6.61}, "level_above_valence_band_eV": {"HSE06": 2.36, "DD-r²SCAN": 4.04, "HISS": 2.97, "r²SCAN": 1.47}, "distance_between_the_minima_u½Å": {"HSE06": 8.15, "DD-r²SCAN": 8.32, "HISS": 8.25, "r²SCAN": 8.06}, "longest_move_of_an_atom_Å": {"HSE06": 1.16, "DD-r²SCAN": 1.17, "HISS": 1.16, "r²SCAN": 1.15}, "part_of_each_relaxation_energy_from_ions_beyond_the_cell_eV": 0.33, "states": [{"charge": 1, "net_spin_μB": 2, "structure_in_HSE06": "One O lies between the sites, with 2 Si at 1.69 to 1.70 Å and 1 H at 2.13 Å. One Si lies between the sites, with 4 O at 1.57 to 1.80 Å. One H lies between the sites, with 1 O at 0.96 Å. One O lies 0.83 Å from a 2-fold site of O, with 1 O at 1.19 Å. A 2-fold site of O is empty, 1.69 Å from the O, 4.78 Å from the Si and 1.97 Å from the H. A 4-fold site of Si is empty, 1.63 Å from the O, 4.55 Å from the Si and 1.23 Å from the H. A 2-fold site of O is empty, 1.38 Å from the O, 5.69 Å from the Si and 2.39 Å from the H. A 4-fold site of Si is empty, 4.42 Å from the O, 1.51 Å from the Si and 3.79 Å from the H.", "relaxation_is_a_rough_one_from_an_extended_curve_in": "HSE06", "relaxation_energy_eV": {"HSE06": 2.58, "DD-r²SCAN": 2.89, "HISS": 2.83, "r²SCAN": 1.79}, "phonon_energy_meV": {"HSE06": 54, "DD-r²SCAN": 56, "HISS": 54, "r²SCAN": 52}, "Huang_Rhys_factor": {"HSE06": 45.0, "DD-r²SCAN": 49.0, "HISS": 49.0, "r²SCAN": 31.0}}, {"charge": 0, "net_spin_μB": 1, "structure_in_HSE06": "One O lies between the sites, with 2 Si at 1.69 to 1.70 Å and 1 H at 2.20 Å. One H lies between the sites, with 1 O at 0.96 Å. One O lies 0.77 Å from a 2-fold site of O, with 1 O at 1.32 Å. A 2-fold site of O is empty, 1.66 Å from the O, 2.01 Å from the H and 2.98 Å from the O. A 4-fold site of Si is empty, 1.60 Å from the O, 0.94 Å from the H and 1.81 Å from the O. A 2-fold site of O is empty, 1.34 Å from the O, 2.23 Å from the H and 2.28 Å from the O.", "relaxation_energy_eV": {"HSE06": 4.24, "DD-r²SCAN": 4.52, "HISS": 4.38, "r²SCAN": 4.04}, "phonon_energy_meV": {"HSE06": 61, "DD-r²SCAN": 65, "HISS": 62, "r²SCAN": 60}, "Huang_Rhys_factor": {"HSE06": 66.0, "DD-r²SCAN": 67.0, "HISS": 67.0, "r²SCAN": 65.0}}], "electron_capture": {"reaction": "v_Si–H_i(+1) + e⁻ → v_Si–H_i(0)", "centre": "attractive", "energy_released_eV": {"HSE06": 5.46, "DD-r²SCAN": 6.54, "HISS": 6.0, "r²SCAN": 5.13}, "barrier_rests_on_an_extended_curve_in": "r²SCAN", "Marcus's_barrier_eV": {"HSE06": 0.31, "DD-r²SCAN": 0.54, "HISS": 0.4}, "emitted_light_eV": {"HSE06": 1.22, "DD-r²SCAN": 2.02, "HISS": 1.63, "r²SCAN": 1.09}, "its_width_at_0_K_eV": {"HSE06": 0.52, "DD-r²SCAN": 0.52, "HISS": 0.52, "r²SCAN": 0.51}, "absorbed_light_that_frees_the_carrier_eV": {"DD-r²SCAN": 9.44, "HISS": 8.84}, "no_cross_section": "No usable electron–phonon coupling was obtained."}, "hole_capture": {"reaction": "v_Si–H_i(0) + h⁺ → v_Si–H_i(+1)", "centre": "neutral", "energy_released_eV": {"HSE06": 2.36, "DD-r²SCAN": 4.04, "HISS": 2.97, "r²SCAN": 1.47}, "barrier_rests_on_an_extended_curve_in": "HSE06 and r²SCAN", "barrier_on_the_curves_eV": {"HSE06": 0.02, "HISS": 0.01}, "Marcus's_barrier_eV": {"HSE06": 0.08, "DD-r²SCAN": 0.01, "HISS": 0.03}, "emitted_light_eV": {"DD-r²SCAN": 1.14, "HISS": 0.13}, "its_width_at_0_K_eV": {"DD-r²SCAN": 0.63}, "absorbed_light_that_frees_the_carrier_eV": {"HSE06": 6.6, "DD-r²SCAN": 8.56, "HISS": 7.35, "r²SCAN": 5.52}, "no_cross_section": "No usable electron–phonon coupling was obtained."}, "agreement_between_methods": {"the_level_lies": {"in the gap's lower half": "HSE06, DD-r²SCAN, HISS and r²SCAN"}, "the_lower_barrier_on_the_curves_is": {"the hole's": "HSE06, DD-r²SCAN, HISS and r²SCAN"}, "the_electron's_capture_is": {"inverted": "HSE06, DD-r²SCAN, HISS and r²SCAN"}, "the_hole's_capture_is": {"not inverted": "HSE06 and r²SCAN", "inverted": "DD-r²SCAN and HISS"}, "range_of_λ_among_the_hybrids_as_percent_of_its_mean": 8}, "atoms_in_HSE06": {"orbital_that_takes_the_carrier": "By Löwdin's projections at x = 0.5 and one k-point, which can make like atoms differ, it has 57% on O4 (mostly p) and 34% on O1 (mostly p), and 0% on the half of the atoms that is furthest from the defect.", "bonds_and_near_distances_that_change_most_Å_from_+1_to_0": ["Si1–O8 1.798 → 3.294", "Si1–O1 3.024 → 1.707", "Si5–O8 1.769 → 1.615", "Si4–O8 1.753 → 1.609", "O4–O1 1.189 → 1.322", "O2–O1 2.834 → 2.944", "O2–O3 2.785 → 2.825", "O4–O3 3.102 → 3.136", "Si6–O11 1.640 → 1.607"], "columns": "atom | place at x = 0, in Å from the defect's middle | move to x = 1, in Å | moments at x = 0 and 1, in μB | Bader charges likewise", "nearest_atoms": ["O1 | -0.26 0.47 -0.52 | -0.20 0.19 0.11 | 0.95 0.27 | -0.04 -0.71", "O2 | 1.59 -1.31 0.68 | 0.01 0.10 -0.10 | 0.00 0.00 | -1.65 -1.65", "Si1 | -2.02 2.33 -2.14 | 0.65 -0.61 0.75 | 0.01 0.02 | 3.33 3.33", "H1 | -0.42 -1.17 1.36 | -0.01 0.46 -0.11 | 0.00 0.00 | 0.63 0.64", "O4 | 0.40 1.24 0.11 | -0.04 0.16 0.22 | 1.00 0.69 | 0.02 -0.16", "Si2 | 2.56 -1.07 2.04 | -0.02 0.09 -0.08 | 0.00 0.00 | 3.33 3.33", "O5 | -2.39 0.84 -2.49 | 0.12 -0.13 0.26 | 0.00 0.00 | -1.67 -1.67", "O6 | -2.49 2.78 -0.69 | 0.22 -0.12 0.23 | 0.00 0.00 | -1.67 -1.67", "O7 | -0.49 2.69 -2.39 | 0.18 -0.14 0.15 | 0.00 0.00 | -1.66 -1.67", "Si3 | 1.70 -2.35 -0.66 | -0.05 0.02 -0.03 | 0.00 0.00 | 3.34 3.33", "O8 | -2.90 3.36 -3.32 | -0.16 0.14 -0.27 | 0.00 0.00 | -1.70 -1.68", "O9 | 2.71 0.34 2.92 | -0.03 0.06 -0.01 | 0.00 0.00 | -1.66 -1.66", "O10 | 0.44 -3.06 -1.49 | -0.04 -0.04 -0.01 | 0.00 0.00 | -1.66 -1.66", "Si4 | -4.57 3.64 -2.86 | 0.04 0.00 -0.09 | 0.00 0.00 | 3.33 3.35", "Si5 | -2.08 3.96 -4.76 | -0.02 0.01 -0.04 | 0.00 0.00 | 3.33 3.35", "O11 | -5.47 3.95 -4.13 | -0.10 0.15 0.04 | 0.00 0.00 | -1.67 -1.68", "Si6 | -6.99 3.78 -4.72 | -0.04 0.07 0.02 | 0.00 0.00 | 3.35 3.35"]}, "curves_in_HSE06": {"columns": "x | Q in u½Å | the cell's energy in eV above its own minimum, of v_Si–H_i(+1) | of v_Si–H_i(0). Brackets mark a point that the curve leaves out, as one charge's electrons are changing their state there or before it, and a dash one that wasn't obtained.", "points": ["-0.26 | -2.16 | 2.674 | (7.241)", "-0.21 | -1.73 | 1.459 | 5.942", "-0.15 | -1.25 | 0.633 | 4.995", "-0.11 | -0.89 | 0.285 | 4.538", "0.00 | 0.00 | 0.000 | 3.905", "0.10 | 0.82 | 0.134 | 3.644", "0.20 | 1.63 | 0.414 | 3.461", "0.30 | 2.45 | 0.721 | 3.234", "0.40 | 3.26 | 0.992 | 2.902", "0.50 | 4.08 | 1.198 | 2.450", "0.60 | 4.89 | 1.342 | 1.894", "0.70 | 5.71 | 1.453 | 1.282", "0.80 | 6.52 | 1.584 | 0.685", "0.90 | 7.34 | 1.801 | 0.207", "1.00 | 8.15 | (2.149) | 0.000", "1.09 | 8.86 | (2.665) | 0.226", "1.14 | 9.27 | (3.159) | 0.635", "1.19 | 9.73 | – | 1.448", "1.25 | 10.16 | – | 2.658"]}, "host_crystal": {"primitive_cell_Å": ["4.9192 0.0000 0.0000", "-2.4596 4.2602 0.0000", "0.0000 0.0000 5.4160"], "supercell_matrix": [[-2, 1, 0], [-2, -3, 0], [2, 1, 2]], "nearest_image_Å": 13, "means_over_directions_in_r²SCAN": {"optical_permittivity": 2.4, "static_permittivity": 4.5, "mean_longitudinal_optical_phonon_meV": 124}, "masses_of_one_band_and_valley_in_HSE06": {"electron": {"density_of_states": 0.49, "harmonic_mean": 0.49}, "hole": {"density_of_states": 4.2, "harmonic_mean": 3.0}}}, "notes_on_the_results": {"notes_with_values_in_HSE06_unless_they_name_another_method": ["In HSE06, DD-r²SCAN, HISS and r²SCAN an atom moves by over 0.6 Å, so one straight vibration describes the change only roughly.", "In r²SCAN the relaxation energy of v_Si–H_i(+1) is from a calculated point that the curves leave out, where the carrier has partly spread. The extended curve passes above it, at 2.33 eV, since the spreading lowers that point and the extension can overshoot, so the hole's barrier is rough.", "A level that involves a strongly relaxed state can depend on the cell. "]}, "run_times": ["HSE06 relaxation and search for lower electronic states in our DFT code, 3 runs (144 atoms): 19 to 29 s each on one H100.", "HSE06 in our DFT code: both charges' relaxations, the points of both curves, and the searches for lower electronic states (144 atoms): 217 s on one H100.", "HSE06 relaxation of the perfect supercell, and band edges in the primitive cell, in our DFT code (144 atoms): 15 s on one H200.", "HSE06 electron–phonon couplings with the band edges in our DFT code (144 atoms): 149 s on one H100.", "DD-r²SCAN in our DFT code: both charges' relaxations, the points of both curves, and the searches for lower electronic states (144 atoms): 408 s on one H100.", "DD-r²SCAN relaxation of the perfect supercell, and band edges in the primitive cell, in our DFT code (144 atoms): 14 s on one H200.", "HISS in our DFT code: both charges' relaxations, the points of both curves, and the searches for lower electronic states (144 atoms): 268 s on one H100.", "HISS relaxation of the perfect supercell, and band edges in the primitive cell, in our DFT code (144 atoms): 24 s on one H200.", "r²SCAN in our DFT code: both charges' relaxations, the points of both curves, and the searches for lower electronic states (144 atoms): 990 s on 32 vCPUs (AMD EPYC 9755).", "r²SCAN relaxation of the perfect supercell, and band edges in the primitive cell, in our DFT code (144 atoms): 10 s on 32 vCPUs (AMD EPYC)."]}